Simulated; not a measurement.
{"property": "binding energies and charge levels of a defect pair", "host": "wurtzite GaN", "formula": "GaN", "space_group": "P6_3mc", "defect": "In on a site of Ga next to Si on a site of Ga", "symbol": "In_Ga–Si_Ga", "method": "The defects' values and the gaps are calculated by DFT, and not measured. The main ones are the hybrid HSE06's, with r²SCAN's beside them where those were obtained. The program is the DFT code, a plane-wave PAW code, at 420 eV, with one mean-value k-point in each supercell. In every functional the cell is held at r²SCAN's lattice, and the host's sites and the distances between them are r²SCAN's. At each charge r²SCAN relaxed many starts in the small cell (sites, bonds made or broken, spins and random moves), and the best of those in the main cell. HSE06 then relaxed the best few at the charges that might be stable, with further starts where a carrier might settle on one atom. Charged cells have Kumagai and Oba's correction (Phys. Rev. B 89, 195205), by our own code, with the static permittivity. Band edges are the perfect crystal's in the same functional, a hybrid's from a coarse mesh plus r²SCAN's change to a fine one, and they aren't shifted to the measured gap. As a check of the size, r²SCAN's lowest structures were relaxed again in the large cell. There is no spin–orbit coupling, dispersion term or vibrational energy. Each run's spin is collinear and fixed. Open shells with no net spin were tried only on dangling bonds in a covalent crystal, or where some moments had turned over by themselves. Holes on separate anions were mostly tried only with parallel spins, so their net spin is undecided.", "known_error": "Against 60 measured levels of pairs, most of them in Si and none a deep one in an oxide, this method's HSE06 missed by 0.09 eV on average and by at most 0.42, so close levels or spins may be in the wrong order, and 14 of the 60 came out metastable or at or beyond a band's edge. Against 18 measured binding energies HSE06 missed by 0.21 eV on average and by at most 0.74, nearly always binding too strongly. Other functionals' values weren't checked against measurements. Levels in wide-gap oxides and nitrides are probably less sure, since they move with the share of exact exchange. The large cell moved about 95% of r²SCAN's levels and bindings by 0.09 eV or less, though it tends to move a layered host's further. Searching 61 defects again, with three times the random moves, found a lower state in HSE06 for 5 of them, by 0.2 to 0.5 eV, and at 7 of 183 stable charges.", "definitions": "The two parts are nearest neighbours of their kinds of site, and an interstitial lies beside its partner or on an atom beside it. A binding energy is the separate parts' energy less the pair's, so it's positive where they attract. At a fixed charge the parts share it in the cheapest way that their counted states allow, which may leave a hole (h⁺) or an electron (e⁻) to the crystal. At a given Fermi level each has its own stable charge, and electrons come and go at that level. A neutral defect is the lowest of its neutral state and its charged ones with their carriers given to the crystal, at the band's edge or self-trapped. Each charge has the lowest sites, shape and spin that were found for it, so a level may join states on unlike sites. Levels are thermodynamic. Stable charges, structures and unlabelled values are HSE06's. A level at or just beyond an edge is of a localised state, and may lie inside the real gap, above all where HSE06's is too narrow. Another functional's values are for the same charges, from its own valence band, and may lie outside its own gap. They're left out where no such state was obtained in it, or its lowest isn't counted. A state isn't counted if a carrier has over 30% of its weight spread on the far half of the atoms, so shallow, hydrogen-like levels are missing, and such a donor or acceptor shows as charged across the gap. Nor is one in which the host breaks down at an extreme charge, by joining its anions with more holes than the parts bring or by further atoms leaving their sites, though most that have a milder charge's shape do count, as do most pairs with v_O at +2. Such states weren't searched in full. A state's energy is its cell's less the perfect cell's, with its electrons exchanged at the valence band's top and no reservoir for its atoms. Its nearest atoms are in Å from its middle. An atom's moment is the spin in its share of the cell, which can be a neighbour's dangling bond's. A small v is a vacancy.", "notes_with_values_in_HSE06_unless_they_name_another_method": [], "band_gap_eV": {"HSE06": 3.2, "r2SCAN": 2.35}, "binding_energies": {"at_fixed_charge": [{"reaction": "In_Ga(0) + Si_Ga(+1) → In_Ga–Si_Ga(+1)", "binding_eV": {"HSE06": 0.09, "r2SCAN": 0.1, "r2SCAN_in_the_large_cell": 0.08}}], "by_fermi_level_in_HSE06": [{"fermi_level": "the valence band's top", "reaction": "In_Ga(0) + Si_Ga(+1) → In_Ga–Si_Ga(+1)", "binding_eV": {"HSE06": 0.09}}, {"fermi_level": "mid-gap", "reaction": "In_Ga(0) + Si_Ga(+1) → In_Ga–Si_Ga(+1)", "binding_eV": {"HSE06": 0.09}}, {"fermi_level": "the conduction band's bottom", "reaction": "In_Ga(0) + Si_Ga(+1) → In_Ga–Si_Ga(+1)", "binding_eV": {"HSE06": 0.09}}], "between_neutral_defects_in_HSE06": {"binding_eV": {"HSE06": 0.09}, "with_their_carriers_in_the_crystal": ["In_Ga–Si_Ga(+1)", "Si_Ga(+1)"]}, "further_apart_in_r2SCAN": {"charge": 1, "about": "Some pairings beyond nearest neighbours, on the nearest pair's kinds of site, each relaxed once at its spin, with no search. A negative energy means that it's bound more strongly.", "pairings": [{"sites_apart_Å": 4.5, "energy_above_the_nearest_pair_eV": {"r2SCAN": 0.1}}, {"sites_apart_Å": 4.5, "energy_above_the_nearest_pair_eV": {"r2SCAN": 0.11}}]}}, "stable_charges_in_HSE06": [1], "charge_transition_levels": [], "parts_alone": {"In_Ga": {"stable_charges_in_HSE06": [0], "charge_transition_levels": []}, "Si_Ga": {"stable_charges_in_HSE06": [1], "charge_transition_levels": []}}, "states": [{"method": "HSE06", "charge": 1, "stable_for_fermi_levels_eV": [0.0, 3.2], "net_spin_μB": 0, "structure": "One Si lies on a 4-fold site of Ga, with 4 N at 1.76 to 1.79 Å. One In lies on a 4-fold site of Ga, with 4 N at 2.09 to 2.15 Å. Those two atoms are 3.22 Å apart.", "energy_eV": {"HSE06": 1327.073}, "of_which_Kumagai_Oba_correction_eV": 0.198, "nearest_atoms": ["Si -0.81 -1.39 0.00", "In 0.81 1.39 0.00", "N -0.90 0.25 -0.63", "N -2.26 -2.24 -0.58", "N 0.67 -2.20 -0.58", "N -0.79 -1.36 1.79", "N 2.53 0.41 -0.68", "N 0.80 3.37 -0.68", "N 0.81 1.39 2.10"]}], "search": {"charges_tried": [-1, 0, 1, 2, 3], "r2SCAN_relaxations_in_the_small_cell": 225, "r2SCAN_relaxations_in_the_main_cell": 7, "HSE06_relaxations": 1}, "host_crystal": {"lattice": "relaxed in r²SCAN", "primitive_cell_Å": ["3.1830 0.0000 0.0000", "-1.5915 2.7566 0.0000", "0.0000 0.0000 5.1833"], "atoms_Å": ["Ga 0.0000 1.8377 0.0001", "Ga 1.5915 0.9189 2.5917", "N 0.0000 1.8377 1.9530", "N 1.5915 0.9189 4.5447"], "static_permittivity_in_r2SCAN_xx_yy_zz": [9.6, 9.6, 10.6], "supercells": {"small": {"atoms": 72, "nearest_image_Å": 9.9}, "main": {"atoms": 156, "nearest_image_Å": 12.6, "matrix": [[3, -1, 1], [-2, -3, 2], [1, -2, -2]], "k_point": [0.23, 0.27, 0.25]}, "large": {"atoms": 312, "nearest_image_Å": 16.4}}}, "run_times": ["search of many r²SCAN relaxations, four at a time, in the small cell, 8 runs (72 atoms): 554 to 941 s each on 16 vCPUs (AMD EPYC).", "r²SCAN relaxation, in the main cell, 12 runs: 49 to 139 s each on 8 vCPUs (AMD EPYC, Intel Xeon).", "HSE06 band edges, in the primitive cell (4 atoms): 11 s on 32 vCPUs (AMD EPYC).", "r²SCAN band edges, in the primitive cell, 2 runs (4 atoms): 6 to 9 s each on 32 vCPUs (AMD EPYC).", "HSE06 relaxation, in the main cell, 2 runs: 6 s each on one H100.", "r²SCAN relaxation, in the large cell: 58 s on 32 vCPUs (AMD EPYC).", "r²SCAN relaxation, in the large cell: 5 s on one H100."]}